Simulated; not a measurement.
{"formula": "Ag3BiCd2O6", "space_group": "C2/m", "property": "point defect", "of": {"defect": "Li on Cd's site"}, "method": {"name": "r²SCAN supercell at one k-point, searched from several starting structures in PBEsol, relaxed in VASP, given its energies by single points in our DFT code, corrected for its size, and set against HSE06's band edges", "program": "VASP 6.6.1 for the supercells' structures, with our DFT code for their energies, our DFT code for the band edges and the permittivity, and pydefect 0.10.1 for the correction", "known_error": "Twenty-four acceptors' levels were 0.26 eV from measured ones on average, and mostly too deep; formation energies were 0.5 eV off for Schottky and Frenkel pairs, nearly all in halides, and a like calculation of neutral oxygen vacancies was 0.8 eV off; those tests had no host whose gap r²SCAN closes. All those tests but the oxygen vacancies' had VASP's energies for the supercells, and not our DFT code's. The cells weren't relaxed again in our DFT code, which would usually change the energies only slightly."}, "notes": ["Charges from +1 to −1 were calculated, in a supercell of 48 atoms whose images lie 9.5 Å apart. There, at one mean-value k-point, away from Γ, VASP relaxed six defect structures with PBEsol, and then, with r²SCAN, the best at each charge that the defect held. A relaxation stops, often at its first step in the second functional, once it is predicted to gain under 4 meV more in the first or 8 meV in the second, and that gain is counted. One that runs out of steps may have up to 50 meV left. The size correction (after Kumagai and Oba) uses a static permittivity of 7.0 to 9.0 by axis, from our DFT code's perturbation theory with r²SCAN. That functional gives this crystal next to no gap, so the permittivity is a rough one, from a coarse k-mesh that avoids the points of high symmetry, and with the response to a field in HSE06.", "The values leave out spin–orbit coupling.", "The remaining notes are on the crystal's structure and ground state.", "r²SCAN puts Cu's and Ag's filled d levels too high, so such a compound's gap is typically 0.8 to 1.5 eV too narrow, and can close."], "caution": "Some of these results are doubtful; see the notes after them.", "structure": {"cell": {"a": 5.834, "b": 10.142, "c": 6.689, "beta": 107.87}, "sites": [["Ag", "2a", 0, 0, 0], ["Ag", "4g", 0, 0.3494, 0], ["Bi", "2d", 0, 0.5, 0.5], ["Cd", "4h", 0, 0.1669, 0.5], ["O", "4i", 0.1289, 0, 0.3252], ["O", "8j", 0.0926, 0.3454, 0.325]], "relaxed_in": "r²SCAN", "starting_structure": "a guess, made by putting other elements into another crystal's structure, and relaxing or resizing it with learned potentials"}, "values": {"host_band_gap_eV": 0.75, "stable_charges": [0, -1], "further_charges_may_be_stable": true, "transition_levels": [{"charges": "0/-1", "above_valence_band_eV": null, "below_conduction_band_eV": null}], "formation_energy_with_fermi_level_at_valence_band_top_eV": {"0": null, "-1": 1.73}, "formation_energy_with_fermi_level_in_mid_gap_eV": 1.36, "growth_for_these_energies": {"chemical_potentials_from_elements_at_0_K_eV": {"Li": -2.91, "Cd": -1.94}, "in_equilibrium_with": ["elemental Ag", "solid CdO from the Materials Project", "solid Bi₂CdO₄ from the Materials Project", "solid Li₃BiO₄ from the Materials Project"]}}, "ground_state": {"method": "r²SCAN", "program": "our DFT code", "energy_above_hull_meV_per_atom": 0, "magnetic_order": "none"}, "notes_on_the_results": {"notes": ["Aligned by the mean electrostatic potential, HSE06's valence-band top lies 0.64 eV below r²SCAN's, and its conduction-band bottom 0.17 eV above r²SCAN's, whose bands overlap by 0.05 eV with the supercell's settings. Since its bands meet or nearly do, r²SCAN's edges needn't be the same states as HSE06's, so whatever rests on them is rough. Unless it is said below, a deep level stays put while those edges move, so its depth changes by that edge's shift.", "The formation energies and levels are from single points in our DFT code with r²SCAN, at the same k-point, on the structures that VASP relaxed: the perfect cell's and the defect's at a charge of −1. The elements' energies are our DFT code's too, as the chemical potentials are. The structures, the spins, the orbitals that decide which states count and the band masses are VASP's. So are r²SCAN's own gap and band edges above.", "The level (0/−1) isn't settled: at a charge of 0, not every starting structure settled in the search for a distortion that traps its hole. It isn't known whether the defect can turn positive.", "At a charge of −1, it has 6 O at 2.22 to 2.26 Å, where Cd had 6 O at 2.31 Å.", "By these energies the crystal can't form from O₂ at 1000 K and 1 bar (−1.10 eV for O), so the growth that needs the least of that gas is taken, whether or not it is the best.", "These further numbers aren't settled. With a calculated band mass of 1.6 free-electron masses, a hydrogen-like model would bind the hole at a charge of 0 by roughly 0.33 eV, though it doesn't hold for so tight an orbit.", "These numbers aren't settled, and are only for information. With the Fermi level at the valence-band top, the formation energy came out at 1.48 eV or less at a charge of 0. A bound isn't a run's energy, but that of the next charge with a weakly bound carrier added.", "With so narrow a gap in r²SCAN the bands are far from parabolic, so the band mass is rough, and so is a shallow level's depth. Only the nearest neighbours are listed, so longer bonds may be left out."]}, "run_times": {"this_property": ["Our DFT code, r²SCAN single point, 3 runs: from 8 s (12 atoms, 48 k-points) to 35 s (48 atoms, 1 k-point, charged cell) on 4 vCPUs, summing to 58 s.", "Our DFT code, HSE06 single point with band energies, 2 runs (12 atoms, 100 k-points, bands at 5 k-points): 2.2 to 2.4 min each on 16 vCPUs (AMD EPYC).", "Our DFT code, HSE06 single point (12 atoms, 100 k-points): 90 s on 16 vCPUs (AMD EPYC).", "Our DFT code, r²SCAN single point with band energies (12 atoms, 100 k-points, bands at 4 k-points): 13 s on 4 vCPUs (AMD EPYC).", "Our DFT code, r²SCAN DFPT permittivity and Born charges with their ground state (12 atoms, 45 k-points): 2.7 min on 16 vCPUs (AMD EPYC).", "Our DFT code, HSE06 DFPT permittivity and Born charges with their ground state (12 atoms, 45 k-points): 27 min on 16 vCPUs (AMD EPYC).", "Our DFT code, r²SCAN DFPT Γ-point phonons with their ground state (12 atoms, 45 k-points): 15 min on 16 vCPUs (AMD EPYC).", "pydefect, finite-size charge corrections, 5 runs: 2 to 3 s each on 4 vCPUs (AMD EPYC), summing to 13 s.", "Its runs, timed or not, include those on the perfect crystal, and any on an element, but not those behind its hull of competing phases."]}}